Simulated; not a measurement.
{"material": "amorphous Al₅₁Si₂₅Zr₂₄ oxide", "nominal_atomic_percent": {"Al": 18.58, "O": 63.57, "Si": 9.11, "Zr": 8.74}, "how_its_cells_were_made": "The learned potential PET-MAD-S 1.6 cooled 6 melts of about 99 atoms (starting temperature 3300 to 4300 K) at 73 to 95 K/ps, with its pressure corrected to DFT's, to 45% of their starting temperature, and then to 300 K in a few ps. VASP, in r²SCAN+rVV10 without spin, then relaxed each glass's atoms and volume at 0 K. Springs kept the hot anions from pairing. So fast a quench leaves more disorder than a real glass has, and the composition may really crystallise or unmix.", "cell": "Number 4 of 6. One cell's values scatter about the glass's.", "atoms_in_the_cell": {"Al": 20, "O": 66, "Si": 9, "Zr": 9}, "structure": {"method": "A learned potential's quench, last relaxed in r²SCAN+rVV10 by our DFT code.", "cubic_cell_side_angstrom": 10.736, "positions_angstrom": {"Al": [[7.43, 9.34, 6.75], [5.68, 5.83, 2.58], [10.51, 0.36, 0.18], [8.03, 10.57, 9.79], [4.06, 2.88, 5.57], [7.94, 8.05, 4.05], [2.44, 9.48, 9.58], [1.98, 4.66, 2.03], [6.38, 1.57, 6.92], [7.0, 2.69, 4.22], [6.3, 10.66, 4.49], [3.6, 3.64, 10.55], [1.92, 9.44, 3.96], [5.98, 8.35, 2.23], [3.15, 1.39, 8.22], [2.98, 7.76, 6.52], [1.56, 2.26, 4.04], [2.34, 0.27, 6.01], [3.28, 8.31, 1.77], [6.05, 5.44, 10.16]], "O": [[3.69, 3.95, 1.67], [2.59, 2.75, 9.22], [4.79, 9.57, 1.65], [4.17, 6.92, 7.77], [8.94, 2.48, 1.65], [6.92, 6.91, 3.12], [2.62, 10.01, 2.42], [2.26, 8.23, 8.26], [9.33, 7.18, 0.89], [6.39, 5.12, 1.12], [9.18, 6.74, 4.44], [10.3, 1.97, 3.82], [0.25, 8.97, 4.3], [5.79, 2.52, 5.53], [10.36, 8.74, 7.61], [0.67, 5.96, 1.92], [3.58, 4.46, 6.0], [7.06, 8.46, 0.88], [8.16, 9.98, 8.17], [4.69, 0.3, 3.93], [5.99, 2.83, 2.79], [10.58, 0.44, 2.0], [6.47, 9.14, 3.74], [3.73, 0.16, 9.52], [4.95, 4.95, 3.85], [2.15, 7.83, 3.12], [4.94, 2.5, 10.56], [9.13, 9.78, 0.24], [1.32, 6.93, 6.07], [1.63, 0.5, 4.42], [6.31, 5.28, 7.18], [0.62, 6.98, 10.02], [4.62, 7.12, 1.98], [2.04, 4.68, 0.15], [10.0, 4.81, 10.7], [8.89, 9.01, 2.76], [3.91, 1.43, 1.77], [9.31, 5.8, 7.51], [10.53, 4.73, 4.65], [2.74, 9.34, 5.64], [7.38, 4.29, 9.7], [2.91, 8.2, 0.03], [3.52, 1.48, 6.47], [1.53, 5.32, 8.41], [2.34, 5.3, 3.73], [6.35, 10.67, 6.27], [9.44, 0.92, 9.52], [6.48, 0.35, 10.28], [3.39, 2.66, 3.92], [3.84, 6.99, 5.19], [4.35, 5.11, 9.88], [7.68, 1.04, 4.14], [5.23, 1.62, 8.25], [0.33, 2.17, 0.33], [10.02, 0.73, 6.11], [6.49, 7.9, 6.78], [8.75, 4.96, 2.57], [8.14, 3.95, 4.89], [1.7, 0.4, 7.66], [0.9, 10.23, 9.9], [10.28, 3.28, 7.91], [1.14, 3.09, 2.48], [8.46, 9.27, 5.31], [7.87, 2.46, 7.17], [6.33, 6.86, 9.23], [1.3, 2.76, 5.7]], "Si": [[5.82, 6.77, 7.69], [8.6, 8.59, 1.21], [4.39, 2.78, 2.58], [5.17, 1.11, 9.81], [3.69, 5.47, 4.74], [10.6, 6.27, 0.53], [10.52, 2.12, 2.04], [4.07, 0.02, 2.48], [9.04, 5.12, 4.13]], "Zr": [[0.73, 6.76, 4.14], [8.23, 4.12, 0.91], [0.72, 3.6, 9.5], [0.17, 6.89, 7.82], [10.36, 10.62, 7.98], [10.15, 2.83, 5.89], [9.72, 10.58, 4.14], [2.82, 6.46, 9.45], [7.94, 4.37, 7.77]]}}, "density": {"method": "The volume that VASP's r²SCAN+rVV10 gave after the learned potential's quench.", "known_error": "It was 4% from the measured density (root mean square) in 45 oxide glasses and dense films.", "g_per_cm3": 3.58}, "thermal_conductivity": {"method": "Calculated by the harmonic theory of Allen and Feldman, in r²SCAN+rVV10 without spin, by our plane-wave PAW DFT code. That relaxed the cell's atoms again at its volume, to 0.003 eV/Å, and found its force constants by perturbation theory, at 500 eV and Γ. They were interpolated to 4×4×4 wavevectors, with the long-ranged forces of the Born charges. A mode's diffusivity sums its couplings to the others by the heat flux, and we gave that sum's delta function a Gaussian's standard deviation of 1.4 meV, which is four spacings of the lower half of the modes. The modes have Bose–Einstein statistics, and the structure is frozen at every temperature. Anharmonicity, the long free paths of sound waves, any electrons' heat and a film's interfaces are left out.", "known_error": "It usually reads low, and it failed its check on films. For about 55 bulk oxide glasses at room temperature, it gave a median 0.8 of the measured value, and 0.65 to 1.1 for eight in ten. About a quarter of those were measured as diffusivities, which we multiplied by our own heat capacities. For 19 oxide and nitride films the median was 0.8 too, but that range was 0.5 to 1.6, and it predicted the changes between one laboratory's films no better than assuming none. In–Zn and In–Ga–Zn oxides read 0.45 to 0.75, and no oxide of Hf or Zr could be checked. Other temperatures are nearly unchecked, and the cold values can be much lower still, as Si₃N₄'s was at 100 K.", "at_300_k_w_per_m_k": 1.07, "along_x_y_and_z_at_300_k_w_per_m_k": [1.03, 1.15, 1.03], "by_temperature_w_per_m_k": {"100 K": 0.464, "150 K": 0.686, "200 K": 0.853, "250 K": 0.977, "300 K": 1.07, "400 K": 1.19, "500 K": 1.26, "600 K": 1.3}}, "dielectric_response": {"method": "Perturbation theory in r²SCAN+rVV10 by our DFT code, on a shifted 2×2×2 mesh, with the ions' part from the harmonic modes at Γ. One soft mode can dominate that part in a cell.", "known_error": "These weren't themselves checked against measurements. In 356 oxide cells both constants were a median 2% above those of a method in VASP, whose static constant erred by about 25% against measured oxides. That one was 1.6 to 1.8 times too high for five of nine films with much La or Zr, and only 0.4 to 0.6 of the four highest measured constants, those of Nb₂O₅, SrTa₂O₆, LaLuO₃ and a bismuth borate.", "electronic_dielectric_constant": 3.14, "static_dielectric_constant": 9.8, "mean_born_charges_e": {"Al": 2.83, "O": -1.96, "Si": 3.34, "Zr": 4.74}}, "run_times": ["r²SCAN+rVV10 relaxation, perturbation theory with a field and Allen–Feldman sums in our DFT code (104 atoms): 416 s on 16 vCPUs (AMD EPYC)."]}